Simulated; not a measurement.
{"step": "Rh(CH2CHCHCH2)(Cp)* → Rh(Cp)* + CH2CHCHCH2*", "covered_by": "O*, 16 in the cell, or 10.2 a nm²", "abbreviations": {"Cp": "cyclopentadienyl, C5H5"}, "face": "Rh(111)", "about": "Part of a network of reactions for the thermal atomic layer deposition of Rh on itself. The slab was cut from the crystal at rev-vdW-DF2's lattice (a = 3.811 Å), and is 6.6 Å thick, with its lowest 50% of atoms held. In rev-vdW-DF2's tests of this slab with Cl, CO and an adatom, a finer k-mesh than the energies' moved an energy of adsorption by up to 0.01 eV (0.6%), a wider cell (where the site was the same) by 0.04 eV (2.1%), and more held layers by 0.06 eV (3.0%), where the percentages are of those energies' mean size. The clean slab has no moment in rev-vdW-DF2, but r²SCAN+rVV10 has a magnetic state that is 3 meV an atom lower, which isn't used.", "method": "Plane-wave PAW DFT in our DFT code. rev-vdW-DF2 made the structures and vibrations, from starts that learned potentials proposed, and r²SCAN+rVV10, optB88-vdW and RPBE are single points on those structures. optB88-vdW is close kin to rev-vdW-DF2, so their agreement shows little. RPBE has no dispersion, so it binds large fragments too weakly, to the slab and to each other. A star marks what is adsorbed. Energies are electronic, with no zero-point energy unless they say so. PET-MAD ran with D3 dispersion. The slab is Rh100, with its lowest 50 atoms held, in a cell of 1.57 nm² by 27.5 Å, with a dipole correction. Its k-mesh is 2×2 shifted for structures and 3×3 for energies, which are extrapolated from a Gaussian smearing of 0.2 eV. Each energy had a search for lower electronic states. rev-vdW-DF2's also tested for a magnet, and the other methods have spin only where it found one. In a bond or a structure the slab's atoms are marked (s) and the layer's (l), and z is from the slab's highest atom under the layer alone. Atoms count as bonded within 1.22 times the sum of their covalent radii plus 0.1 Å, and hollows of different stacking aren't told apart. Wavenumbers are with the slab held still, so by the reduced mass the stretch of a bond to one of its atoms is too low, by up to about half where that atom is much the lighter. The layer is held still too, so the stretch of a heavy atom's bond to one of its light atoms can be several times too low. The layer's copies are spectators, and whatever the equation names is added to them. Every structure has that same count, which stay whole on the slab but are arranged anew, and its energy is taken against the layer alone, as its own search arranged it, which needn't be the lowest way. What is added can squeeze the spectators into the rest of a small cell, which can cost more than on a wide face at this coverage. Only a metal atom that is added, bare or in a complex, may bond to spectators, and not if one of its ligands is their like. Any other bond to one counts as another species, and so as another step. Whether such a layer would form, or last at a process's temperature, isn't tested here. Each reactant and product is at its lowest found, in a cell of its own with the whole layer. But Rh(CH2CHCHCH2)(Cp)* was sought by landing the free molecule, so a lower form may lie behind a barrier. A path may pass through such a form, and the values still count from the given one.", "the_layer_alone_in_rev-vdW-DF2": {"copies_by_their_bonds": {"O to 3 Rh": 16}}, "search": "The learned potential PET-MAD began 32 scans, tried tops in 96 further arrangements of the spectators, and refined the lowest. DFT tried 1 of its lowest paths, and a lower one may exist. Moves between sites, of the spectators too, are taken to be faster than the step.", "known_errors": ["Against 15 barriers of small molecules on Ru, Rh, Ir and NiAl, derived from measurements (three are those of functionals that match molecular beams, one of them RPBE), the mean absolute error was 0.41 eV (46% of the mean size) in rev-vdW-DF2, 0.50 (55%) in r²SCAN+rVV10, 0.35 (39%) in optB88-vdW and 0.16 (18%) in RPBE. On average rev-vdW-DF2 put the 7 from the gas 0.56 eV (77%) too low, the 5 splittings on the surface 0.29 eV (31%) too low and the 3 recombinations 0.28 eV (22%) too high. In rev-vdW-DF2, 29 differences between them of over 0.2 eV (0.87 on average) were 58% off, and 86% had the right sign. So rev-vdW-DF2 missed our pass mark (0.2 eV and 25%, with differences under 50% off and 85% right in sign). RPBE met it. Trends between faces are barely tested. No measured case had a halogen, a precursor or a large ligand, or was on Mo or a silicide.", "In all 26 whole reactions that were checked against tabulated enthalpies (of metal halides, carbonyls and RuO₄), all four methods put the way from the gaseous precursor to the film too far uphill, by a mean 1.6 to 1.9 eV a molecule (47% to 57% of the mean size). Their spread doesn't show this error, and how it's shared among the steps is unknown.", "That check is of clean faces. Among spectators only two values were checked, water's binding among O on Ru and CO's barrier to burning among O on Rh (with 0.44 of a layer, against the measured 0.5), and the mean absolute error was 0.18 eV (20% of the mean size) in rev-vdW-DF2, 0.33 (37%) in r²SCAN+rVV10, 0.18 (21%) in optB88-vdW and 0.27 (30%) in RPBE. These are too few for a pass.", "A lower arrangement may exist. A fragment that is no step's reactant has seldom had such a start.", "Of 161 random states and tops on covered faces, a search twice as long from another seed found one lower by over 0.1 eV for 29 (18%), by 1.12 eV at most, and only a higher one for 25. It found one for 1 of the 2 that had none.", "In 14 random cases with no spin in the narrower cells, VASP's r²SCAN+rVV10 gave the saddles' heights over their two ends within 0.008 eV of this program's on average (1.0% of their mean size), and 0.04 eV at worst."], "outcome": "The top is a saddle that was converged on DFT's forces, with a negative curvature along its mode. DFT relaxations from its two sides gave the structures before and after it. Those could stop at 0.05 eV/Å, so either may be a shelf and no true minimum. It's the highest point of a path of several stages, not all of which DFT followed.", "top_above_the_reactants_eV": {"covered": {"rev-vdW-DF2": 1.12, "r²SCAN+rVV10": 1.7, "optB88-vdW": 0.76, "RPBE": -0.42, "range": "2.12 eV, 212% of their mean size (0.94 eV without RPBE)"}, "clean": {"rev-vdW-DF2": 0.64, "r²SCAN+rVV10": 0.7, "optB88-vdW": 0.53, "RPBE": 0.57}}, "top_above_the_free_molecule_eV": {"covered": {"rev-vdW-DF2": -0.47, "r²SCAN+rVV10": -0.74, "optB88-vdW": -0.87, "RPBE": 0.94, "range": "1.81 eV, 240% of their mean size (0.40 eV without RPBE)", "signs": "differ, but only by RPBE's"}, "clean": {"rev-vdW-DF2": -2.2, "r²SCAN+rVV10": -2.59, "optB88-vdW": -2.27, "RPBE": 0.0}}, "rise_of_the_top_from_the_clean_face_eV": {"rev-vdW-DF2": 1.73, "r²SCAN+rVV10": 1.85, "optB88-vdW": 1.4, "RPBE": 0.95, "range": "0.90 eV, 61% of their mean size (0.45 eV without RPBE)", "signs": "agree"}, "rates": {"about": "By transition-state theory, at kT/h over the highest in free energy of the top and the two sides, with no tunnelling, diffusion or count of equivalent paths. Where two fragments meet, a constant is per site, and is to be multiplied by both coverages. The adsorbate's atoms vibrate harmonically on a rigid slab, with imaginary modes and those under 50 cm⁻¹ raised to that, which understates the entropy of what is loosely bound. They leave out the layer's own vibrations and the entropy of its arrangements. The products apart have no energy here, so no rise to them is counted.", "°C": [200, 300, 400], "forward": {"rev-vdW-DF2_zero_point_change_to_the_top_eV": 0.0, "rev-vdW-DF2_prefactor_over_the_top_at_300_°C_per_s": "1.7e+15", "log10_rate_constant_per_s": {"rev-vdW-DF2": [3.1, 5.3, 6.9], "r²SCAN+rVV10": [-3.0, 0.3, 2.6], "optB88-vdW": [7.0, 8.6, 9.6], "RPBE": [13.0, 13.1, 13.1], "range": [16.0, 12.8, 10.5], "range_without_RPBE": [10.0, 8.3, 7.0]}}, "from_the_gas": {"about": "Of an ideal gas that is trapped at every collision, and then either leaves or takes this step, on 15 sites a nm². It assumes a free way to where the path begins, which may be a ready hole in the layer, so the real chance may be orders of magnitude lower.", "collisions_per_site_and_s_at_10_Pa": [5400.0, 4900.0, 4500.0], "log10_chance_per_collision_if_the_way_in_is_free": {"rev-vdW-DF2": [-0.1, -0.3, -0.5], "r²SCAN+rVV10": [0.0, 0.0, 0.0], "optB88-vdW": [0.0, 0.0, 0.0], "RPBE": [-21.0, -18.2, -16.3], "range": [21.0, 18.2, 16.3], "range_without_RPBE": [0.1, 0.3, 0.5]}}}, "in_rev-vdW-DF2": {"apart": {"Rh(CH2CHCHCH2)(Cp)*": "Rh to 3 Rh; C to 1 Rh (×5); Rh to a spectator's O"}, "along_the_path": {"before": {"eV_against_the_top_on_the_structures_mesh": -0.07, "parting_Rh1–C9_Å": 2.38, "bonded": "no bond to the slab; Rh to a spectator's O (×2)"}, "top": {"eV_against_the_top_on_the_structures_mesh": 0.0, "parting_Rh1–C9_Å": 3.07, "bonded": "Rh to 1 Rh; Rh to a spectator's O (×2)"}, "after": {"eV_against_the_top_on_the_structures_mesh": -0.16, "parting_Rh1–C9_Å": 3.93, "bonded": "Rh to 2 Rh; Rh to a spectator's O (×2)"}}, "at_the_top": {"bonds_to_the_slab_Å": {"Rh1–Rh(s)": [3.11]}, "own_bonds_Å": {"C2–C5": 1.35, "C5–C7": 1.46, "C7–C9": 1.35, "Rh1–C12": 2.17, "Rh1–C14": 2.15, "C12–C14": 1.44, "Rh1–C16": 2.14, "C14–C16": 1.44, "Rh1–C18": 2.15, "C16–C18": 1.43, "Rh1–C20": 2.16, "C12–C20": 1.42, "C18–C20": 1.45}, "bader_charge_e": 1.21, "bader_charges_e": {"Rh1": 0.85, "C2": -0.04, "C5": -0.02, "C7": -0.02, "C9": -0.06, "C12": -0.06, "C14": -0.04, "C16": -0.06, "C18": -0.06, "C20": -0.07}, "work_function_eV": {"the_layer_alone": 6.56, "with_it": 4.76}, "wavenumbers_cm-1": "37i 37 41 53 58 68 87 95 131 142 156 166 224 289 369 382 389 493 543 546 591 732 798 801 826 848 866 869 901 909 920 931 978 982 983 1001 1039 1041 1042 1072 1102 1242 1269 1304 1331 1336 1388 1389 1408 1416 1572 1617 3028 3046 3050 3058 3138 3138 3138 3148 3151 3159 3166", "to_the_nearest_spectators_Å": ["Rh1–O(l) 1.99", "Rh1–O(l) 2.12", "H15–O(l) 2.43"], "structure_Å": "Rh1 0.00 0.00 2.76; C2 2.04 3.47 3.83; H3 3.04 3.89 3.94; H4 1.89 2.77 3.00; C5 1.04 3.80 4.67; H6 1.26 4.48 5.50; C7 -0.34 3.33 4.59; H8 -0.93 3.43 5.50; C9 -0.93 2.83 3.48; H10 -1.98 2.54 3.48; H11 -0.42 2.84 2.52; C12 -0.62 -1.61 4.06; H13 -1.47 -2.25 3.81; C14 0.73 -1.83 3.61; H15 1.09 -2.65 3.01; C16 1.53 -0.72 4.07; H17 2.59 -0.57 3.85; C18 0.68 0.17 4.79; H19 0.97 1.12 5.22; C20 -0.66 -0.39 4.78; H21 -1.54 0.08 5.20; Rh(s) -0.16 0.79 -0.24; O(l) 0.96 1.10 1.41; O(l) -1.41 -0.01 1.17; O(l) 2.46 -2.36 1.03"}}, "notes": ["On the clean face, the reactants are still whole on both sides of the saddle, so it only changes how they're bound.", "The two faces' tops are bound in unlike ways, so their difference includes a change of path.", "Where a top lies below the reactants or the products, the barrier is only the rise to the higher of those.", "In RPBE the reactant lies above the free molecule at this structure, so barriers and rates from that state mean little there."], "doubts": ["The barrier to getting through the layer from the gas has no estimate here, and may be what limits this step.", "Some of these results are doubtful; see the notes after them."], "notes_on_the_results": {"doubts": ["Rh(CH2CHCHCH2)(Cp)* has a ring that lies on the surface, and holds its Rh by only one carbon, so it's well on the way to splitting.", "Rh(CH2CHCHCH2)(Cp)* on the clean face has a ring that lies on the slab, and holds its Rh by only one carbon, so it's well on the way to splitting.", "In rev-vdW-DF2 2 of 5 starts of Rh(CH2CHCHCH2)(Cp)* on the clean face didn't stay as they were. The lowest of those became Rh(CH2CHCHCH2)* + (Cp)*, 0.44 eV below the given state, which may be short-lived."]}, "run_times": ["a search for a fragment's layers with the learned potential PET-MAD (133 atoms): 1,316 s on 16 vCPUs (AMD EPYC).", "anneals by molecular dynamics, and relaxations with a learned potential, and not DFT (116 atoms): 147 s on one shared H100.", "relaxations with a learned potential, and not DFT (116 atoms): 1 s on one shared H100.", "rev-vdW-DF2 relaxation of a slab in our DFT code, 4 runs (116 atoms): 80 to 96 s each on 16 vCPUs (AMD EPYC).", "rev-vdW-DF2 single point on a slab in our DFT code, with a search for lower electronic states, 4 runs (116 to 137 atoms): 58 to 1,575 s each on 16 vCPUs (AMD EPYC, Intel Xeon).", "a search for a fragment's poses with the learned potential PET-MAD (121 atoms): 1,165 s on 16 vCPUs (AMD EPYC).", "a search for a step's saddles with the learned potential PET-MAD, 2 runs (121 to 137 atoms): 2,689 to 3,127 s each on 16 vCPUs (AMD EPYC).", "a search for a fragment's poses among spectators with the learned potential PET-MAD (137 atoms): 1,156 s on 16 vCPUs (AMD EPYC).", "rev-vdW-DF2 search for a saddle and its ends in our DFT code, with the learned potential PET-MAD choosing the steps (137 atoms): 1,873 s on 16 vCPUs (AMD EPYC).", "r²SCAN+rVV10 single point on a slab in our DFT code, with a search for lower electronic states, 2 runs (116 to 137 atoms): 560 to 998 s each on 16 vCPUs (AMD EPYC, Intel Xeon).", "optB88-vdW single point on a slab in our DFT code, with a search for lower electronic states, 2 runs (116 to 137 atoms): 154 to 155 s each on 16 vCPUs (AMD EPYC).", "RPBE single point on a slab in our DFT code, with a search for lower electronic states, 2 runs (116 to 137 atoms): 140 to 208 s each on 16 vCPUs (AMD EPYC, Intel Xeon).", "rev-vdW-DF2 force constants of an adsorbate by finite differences in our DFT code, 4 runs (137 atoms): 1,285 to 4,295 s each on 16 vCPUs (AMD EPYC, Intel Xeon)."]}